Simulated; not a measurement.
{"formula": "C12H20N14Ni", "space_group": "P-1", "property": "refractive index and optical absorption", "method": {"name": "r²SCAN+rVV10 by independent particles, moved to HSE06's gap, without excitons, local fields, phonons or spin–orbit coupling", "program": "dft", "known_error": "We have no test on magnets, and in our tests on 54 other crystals with direct gaps over 1.2 eV, it missed the refractive index measured below the gap by 3% on average."}, "notes": ["In a magnet one shift for all transitions is crude, and those within an ion's own shell, which colour many such crystals, are missing.", "HSE06 can open a false gap in a magnetic chalcogenide, pnictide or intermetallic compound of V, Cr, Fe, Co or Ni that is really a metal, or make a real gap far too wide: in one of our tests three times the measured one.", "The onsets share the error of HSE06's gap. In our tests on 44 magnetic insulators of 3d metals, HSE06 missed the measured gap, mostly an edge of absorption, by 0.7 eV on average, and was usually too wide.", "Coordinates of k are in the reciprocal axes of the conventional cell.", "The remaining notes are on the crystal's structure and ground state.", "r²SCAN makes azides too stable beside N₂. So an azide can seem stable though the real one would release energy by giving off N₂.", "Without a U, the gap in r²SCAN+rVV10 of a compound with moments on an open d shell can be several times too narrow.", "r²SCAN+rVV10 can choose the wrong magnetic order, or give one to a crystal that really has none."], "caution": "The crystal's structure or ground state is in some doubt; see the notes after the results.", "structure": {"cell": {"a": 7.137, "b": 7.692, "c": 8.059, "alpha": 97, "beta": 102.28, "gamma": 111.88}, "sites": [["Ni", "1a", 0, 0, 0], ["C", "2i", 0.0818, 0.6204, 0.851], ["C", "2i", 0.2731, 0.5715, 0.918], ["C", "2i", 0.3058, 0.8483, 0.0827], ["C", "2i", 0.3721, 0.2907, 0.3499], ["C", "2i", 0.3879, 0.0305, 0.2106], ["C", "2i", 0.4203, 0.7207, 0.5541], ["N", "2i", 0.0218, 0.7907, 0.4128], ["N", "2i", 0.0647, 0.1552, 0.694], ["N", "2i", 0.1195, 0.7934, 0.9773], ["N", "2i", 0.1533, 0.1009, 0.8047], ["N", "2i", 0.2754, 0.1299, 0.197], ["N", "2i", 0.4054, 0.7317, 0.0683], ["N", "2i", 0.4384, 0.9009, 0.6546], ["H", "2i", 0.0664, 0.4974, 0.1562], ["H", "2i", 0.069, 0.6519, 0.7212], ["H", "2i", 0.2275, 0.4348, 0.9586], ["H", "2i", 0.263, 0.2731, 0.4302], ["H", "2i", 0.2783, 0.6001, 0.5559], ["H", "2i", 0.3583, 0.5655, 0.8217], ["H", "2i", 0.3164, 0.9405, 0.6425], ["H", "2i", 0.3987, 0.4264, 0.309], ["H", "2i", 0.4105, 0.7291, 0.4185], ["H", "2i", 0.4325, 0.2177, 0.8896]], "relaxed_in": "r²SCAN+rVV10", "starting_structure": "a measured one from the Crystallography Open Database"}, "values": {"refractive_index_at_long_wavelengths": 1.81, "electronic_permittivity": 3.27, "refractive_index_at_589_nm": 1.85, "refractive_index_at_589_nm_by_polarisation": {"at 47° from a": 1.66, "at 44° from b": 1.75, "another way at 47° from a": 2.13}, "birefringence_at_long_wavelengths": 0.418, "birefringence_at_589_nm": 0.47, "abbe_number": 22, "onset_of_direct_absorption_at_1_per_μm_eV": 3.52, "onset_above_band_gap_eV": 0.21, "onset_of_direct_absorption_at_10_per_μm_eV": 3.96, "direct_absorption_at_589_nm_per_μm": 0, "efficiency_of_an_ideal_solar_cell_0.5_μm_thick_by_direct_absorption_percent": 1.3}, "ground_state": {"method": "r²SCAN+rVV10", "program": "dft", "energy_above_hull_meV_per_atom": 217, "magnetic_order": "ferromagnetic", "kind_of_order_is_decided_in_this_method": false}, "notes_on_the_results": {"notes": ["Every transition is moved up by 1.15 eV, which makes the least direct gap 3.31 eV, as in HSE06. That is also its band gap.", "The transition across r²SCAN+rVV10's least direct gap, at the zone-boundary point k = (0.5, 0, −0.5), is weak: its Kane energy 2|p|²/m is 0.07 eV, as a mean over polarisations. The first transition at that point whose mean Kane energy is 1 eV or more lies 1.48 eV higher.", "Some polarisation reaches 1 per μm at 3.40 eV, and at 3.99 eV all of them do, a spread of 0.58 eV. The first polarisation lies at 34° from a and the last at 45° from b, 82° apart.", "Up to 10 eV, the mean ε₂, smoothed by 0.1 eV, has peaks of 2.3 at 4.7 eV and 4.8 at 7.2 eV.", "The remaining notes are on the crystal's structure and ground state.", "Its volume ends 6% smaller than in the measured structure from which it began. The calculation leaves out thermal and zero-point expansion.", "The magnetic order is undecided, since the lowest states are too close to rank with confidence. The spins lie 7.1 Å or more apart and hardly couple, so they would be paramagnetic at all but the lowest temperatures.", "The gap depends on the order: in r²SCAN+rVV10 and on the same k-points, another state, with opposed spins and no net moment, has a gap that is 0.09 eV wider."]}, "run_times": {"this_property": ["HSE06 single point with band energies (47 atoms, 3×3×3 k-mesh, bands at 8 k-points, spin-polarised): 74 s on 16 vCPUs (Intel Xeon).", "r²SCAN+rVV10 single point with independent-particle optics (47 atoms, 112 k-points, 187 bands, k·p interpolation between the k-points, spin-polarised): 2.3 min on 16 vCPUs (Intel Xeon).", "r²SCAN+rVV10 single point with independent-particle optics (47 atoms, 112 k-points, 1 k-point for the optics, 64 empty bands, spin-polarised): 2.8 min on 16 vCPUs (Intel Xeon).", "Together these used 1.7 vCPU-hours."]}}